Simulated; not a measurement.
{"formula": "BaSr2H6", "space_group": "Immm", "property": "refractive index and optical absorption", "method": {"name": "r²SCAN by independent particles, moved to HSE06's gap, without excitons, local fields, phonons or spin–orbit coupling", "program": "dft", "known_error": "In our tests on 54 crystals with direct gaps over 1.2 eV, it missed the refractive index measured below the gap by 3% on average, while Abbe numbers were about a quarter too high, and absorption near the edge was often only half the measured."}, "notes": ["The onsets share the error of HSE06's gap. In our tests on 150 semiconductors to which it gave 1 to 4 eV, HSE06 missed the measured gap by 0.3 eV on average, and was up to about 1 eV too narrow in ionic ones.", "Coordinates of k are in the reciprocal axes of the conventional cell.", "The remaining notes are on the crystal's structure and ground state.", "The gap in r²SCAN is typically 20 to 30% too narrow, by our tests."], "structure": {"cell": {"a": 4.251, "b": 6.04, "c": 12.721}, "sites": [["Ba", "2a", 0, 0, 0], ["Sr", "4i", 0, 0, 0.3315], ["H", "4h", 0, 0.2328, 0.5], ["H", "8l", 0, 0.2584, 0.1727]], "relaxed_in": "r²SCAN", "starting_structure": "a calculated one from the Alexandria database"}, "values": {"refractive_index_at_long_wavelengths": 1.81, "electronic_permittivity": 3.27, "refractive_index_at_589_nm": 1.88, "refractive_index_at_589_nm_by_polarisation": {"along a": 1.87, "along b": 1.88, "along c": 1.88}, "birefringence_at_long_wavelengths": 0.005, "birefringence_at_589_nm": 0.006, "abbe_number": null, "onset_of_direct_absorption_at_1_per_μm_eV": 3.52, "onset_above_band_gap_eV": 1.58, "onset_of_direct_absorption_at_10_per_μm_eV": 3.96, "direct_absorption_at_589_nm_per_μm": 0, "efficiency_of_an_ideal_solar_cell_0.5_μm_thick_by_direct_absorption_percent": 1.0}, "ground_state": {"method": "r²SCAN", "program": "dft", "energy_above_hull_meV_per_atom": 43, "magnetic_order": "none"}, "notes_on_the_results": {"notes": ["Every transition is moved up by 0.60 eV, which makes the least direct gap 2.69 eV, as in HSE06. The band gap in HSE06 is 1.93 eV, and without phonons nothing is absorbed between the two.", "The transition across r²SCAN's least direct gap, at a point near k = (0, 0, 0.33), is forbidden or nearly so: its Kane energy 2|p|²/m is under 0.01 eV. The first transition at that point whose mean Kane energy is 1 eV or more lies 2.35 eV higher.", "Direct absorption that is under 1 per μm, but can still matter in a thick piece, begins at the least direct gap of 2.69 eV.", "Some polarisation reaches 1 per μm at 3.30 eV, and at 3.53 eV all of them do, a spread of 0.23 eV. By axis, it is first reached at 3.53 eV along a, 3.30 eV along b and 3.53 eV along c.", "Up to 10 eV, the mean ε₂, smoothed by 0.1 eV, has peaks of 3.8 at 5.7 eV, 3.1 at 7.1 eV and 3.8 at 8.9 eV.", "The mean index rises by 0.0568 from 656 to 486 nm, for an Abbe number of 15.4, which doesn't count, since the crystal absorbs at or near those wavelengths.", "Sunlight (AM1.5G) offers 16.1 mA/cm² above the band gap of 1.93 eV, of which a film 500 nm thick on a mirror, with no reflection at its front, absorbs 0.7 by direct transitions. With only the radiative loss of a perfect absorber with that gap, a film's efficiency would be 1.0%. With so indirect a gap a real film also absorbs with a phonon's help, as silicon does, and could be far more efficient."]}, "run_times": {"this_property": ["HSE06 single point with band energies (9 atoms, 135 k-points, bands at 3 k-points): 12 s on 16 vCPUs (Intel Xeon).", "r²SCAN single point with independent-particle optics (9 atoms, 120 k-points, 60-point k-mesh for the optics, 66 bands, k·p interpolation between the k-points): 40 s on 4 vCPUs (Intel Xeon).", "r²SCAN single point with independent-particle optics (9 atoms, 120 k-points, 1 k-point for the optics, 30 empty bands): 11 s on 4 vCPUs (Intel Xeon).", "Together these used 6.6 vCPU-minutes."]}}